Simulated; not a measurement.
{"formula": "Rh2CuSb", "space_group": "I4/mmm", "property": "plasma frequency and Fermi velocity", "method": {"name": "r²SCAN", "program": "The DFT code and BoltzTraP2 26.3.1", "known_error": "In our tests on 28 metals, its plasma frequencies missed the measured ones by 13% in the median and were mostly too high, most of all in the magnets Fe and FeSn, at 1.7 and 2.6 times the measured."}, "notes": ["BoltzTraP2 interpolated the bands from 301 irreducible k-points. The sums over the Fermi surface are at 300 K, without spin–orbit coupling. The plasma frequency is Drude's, unscreened. All electrons are taken to have one mean free path λ, which isn't calculated. Correlations that make electrons heavier are left out."], "values": {"plasma_frequency_eV": 5.95, "rms_fermi_velocity_1e5_m_per_s": 7.84, "resistivity_times_mean_free_path_1e-16_ohm_m2": 11.3, "lowest_plasma_frequency_eV": 5.11, "highest_plasma_frequency_eV": 7.34, "resistivity_times_mean_free_path_along_best_axis_1e-16_ohm_m2": 7.47, "resistivity_times_mean_free_path_along_worst_axis_1e-16_ohm_m2": 15.2}, "structure": {"cell": {"a": 4.155, "c": 6.77}, "sites": [["Rh", "4d", 0, 0.5, 0.25], ["Cu", "2a", 0, 0, 0], ["Sb", "2b", 0, 0, 0.5]], "relaxed_in": "r²SCAN", "starting_structure": "a calculated one from the Open Quantum Materials Database"}, "ground_state": {"method": "r²SCAN", "program": "dft", "energy_above_hull_meV_per_atom": 0, "magnetic_order": "none"}, "notes_on_the_results": {"notes": ["The plasma frequency is 5.11 eV in the ab plane and 7.34 along c, with a root mean square of 5.95. On their own k-mesh, these sums have 0.32 states per eV and atom at the Fermi level.", "The resistivity times λ is 15.2 × 10⁻¹⁶ Ω m² in the ab plane and 7.47 along c, with a harmonic mean of 11.3."]}, "run_times": {"this_property": ["r²SCAN single point with band energies, 3 runs (4 atoms, 800 k-points): from 8 s (bands at 126 k-points) to 11 s (bands at 320 k-points) on 4 vCPUs (AMD EPYC), summing to 30 s.", "BoltzTraP2, band interpolation and Boltzmann transport, 2 runs (4 atoms, 4 bands): 10 s (126 irreducible k-points) and 12 s (301 irreducible k-points) on 4 vCPUs (AMD EPYC).", "Together these used 3.5 vCPU-minutes."]}}